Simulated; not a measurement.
{"formula": "NaSb(PO4)2", "space_group": "C2/m", "property": "spin–orbit splittings at the band edges", "method": {"name": "r²SCAN with spin–orbit coupling", "program": "dft", "known_error": "In our tests on 11 semiconductors with no atom heavier than tellurium, r²SCAN's split-off energies were typically 5% under the measured ones (in Carrier and Wei, arXiv:cond-mat/0403409), while its gaps are usually too narrow, and its spin splittings have had only one test against measurement (Sakano et al., arXiv:1205.3005)."}, "notes": ["The bands, and so the gap, were made self-consistent with spin–orbit coupling, with no atom moved.", "The crystal has an inversion, which with time reversal keeps every level twofold, so no band's spins are split.", "Coordinates of k are in the reciprocal axes of the conventional cell.", "The remaining notes are on the crystal's structure and ground state.", "The gap in r²SCAN is typically 20 to 30% too narrow, by our tests."], "values": {"r²SCAN_gap_without_the_coupling_eV": 3.42, "r²SCAN_gap_with_the_coupling_eV": 3.42, "valence_top_at": "zone-boundary point k = (1, 0, 0)", "conduction_bottom_at": "Γ", "valence_spin_splitting_meV": 0, "valence_spin_splitting_coefficient_α_eV_Å": 0, "conduction_spin_splitting_meV": 0, "conduction_spin_splitting_coefficient_α_eV_Å": 0}, "structure": {"cell": {"a": 8.009, "b": 5.22, "c": 7.369, "beta": 89.99}, "sites": [["Na", "2a", 0, 0, 0], ["Sb", "2c", 0, 0, 0.5], ["P", "4i", 0.3543, 0, 0.2824], ["O", "4i", 0.2395, 0, 0.4534], ["O", "4i", 0.2733, 0, 0.1038], ["O", "8j", 0.0297, 0.259, 0.693]], "relaxed_in": "r²SCAN", "starting_structure": "a calculated one, made by putting other elements into a structure from the Materials Project or the Crystallography Open Database and relaxing it with the learned potential PET-OMat"}, "ground_state": {"method": "r²SCAN", "program": "dft", "energy_above_hull_meV_per_atom": 9, "magnetic_order": "none"}, "notes_on_the_results": {"notes": ["Without the coupling, neither edge is a threefold level that lies clear of the other bands, so no split-off energy is given."]}, "run_times": {"this_property": ["r²SCAN+SOC single point with band energies (12 atoms, 60 k-points, with a search for the band edges over many further k-points): 15 s on 16 vCPUs (Intel Xeon)."]}}